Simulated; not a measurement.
{"formula": "CeSbS", "space_group": "P4/nmm", "property": "relaxed structure and formation energy", "method": {"name": "r²SCAN+rVV10", "program": "dft"}, "notes": ["A learned potential took the relaxation's first steps, and DFT finished it. No distortion of lower symmetry was looked for, except any that an order of spins or orbitals brings, so the crystal may be unstable against one.", "The values with spin–orbit coupling rest on a further run, with no atom moved and the spins started along c. All the others leave it out.", "The hull is built from a list of measured and predicted phases of these elements, in the same method. Most of those were relaxed by a learned potential and then loosely by DFT, which in a few left the potential's cell as it was.", "The formation energy is relative to fcc Ce, rhombohedral Sb and orthorhombic S₈.", "Our list of phases has no other structure of this formula, so none was compared.", "r²SCAN leaves the 4f electron of trivalent Ce at the Fermi level, which can make an insulator a metal. A partly filled 4f shell has several states in r²SCAN, and a calculation can end in one that is up to 0.1 eV per atom above the lowest.", "r²SCAN+rVV10 can give a metal moments that are too large, or that the real one lacks, and can choose the wrong order.", "The moment on Ce is the spin alone, without the orbital moment, which opposes the spin and is usually larger."], "caution": "Some of these results are doubtful; see the notes after them.", "structure": {"origin_choice": 2, "cell": {"a": 4.149, "c": 8.875}, "sites": [["Ce", "2c", 0.25, 0.25, 0.3072], ["Sb", "2a", 0.75, 0.25, 0], ["S", "2c", 0.25, 0.25, 0.6293]], "relaxed_in": "r²SCAN+rVV10", "before_relaxation": {"source": "a calculated one, made by putting other elements into a structure from the Materials Project or the Crystallography Open Database and relaxing it with the learned potential PET-OMat", "space_group": "P4/nmm", "origin_choice": 2, "cell": {"a": 4.16, "c": 8.738}, "sites": [["Ce", "2c", 0.25, 0.25, 0.3076], ["Sb", "2a", 0.75, 0.25, 0], ["S", "2c", 0.25, 0.25, 0.6326]]}}, "values": {"formation_energy_eV_per_atom": -1.736, "energy_above_hull_meV_per_atom": 0, "cohesive_energy_eV_per_atom": 5.14, "band_gap_eV": 0.0, "states_at_fermi_level_per_eV_per_atom": 0.14, "unenhanced_sommerfeld_coefficient_mJ_per_K2_per_mol_of_atoms": 0.32, "density_g_per_cm3": 6.39, "volume_Å3_per_atom": 25.46, "magnetic_order": "antiferromagnetic", "kind_of_order_is_decided_in_this_method": false, "net_moment_μB_per_formula_unit": 0.0, "formation_energy_with_spin_orbit_eV_per_atom": -1.734, "band_gap_with_spin_orbit_eV": 0.0, "states_at_fermi_level_with_spin_orbit_per_eV_per_atom": 0.15, "dimensions_of_bonding": 3, "is_polar": false, "nearest_neighbours_Å": {"Ce–S": 2.86, "Sb–Sb": 2.93}, "neighbours": {"Ce": "5 S (1 at 2.86 and 4 at 2.99 Å) and 4 Sb at 3.43 Å", "Sb": "4 Sb at 2.93 Å and 4 Ce at 3.43 Å", "S": "5 Ce (1 at 2.86 and 4 at 2.99 Å) [SCe₅ square pyramid]"}, "lowest_mixture_of_other_formulas": [{"formula": "Ce2S3", "space_group": "Pnma", "share_of_atoms": 0.556, "formation_energy_eV_per_atom": -2.417, "structure_is_from": "the Materials Project"}, {"formula": "CeSb2", "space_group": "Cmce", "share_of_atoms": 0.333, "formation_energy_eV_per_atom": -0.947, "structure_is_from": "the Materials Project"}, {"formula": "Sb", "share_of_atoms": 0.111}], "energy_above_that_mixture_meV_per_atom": -78}, "notes_on_the_results": {"notes": ["The states at the Fermi level are averaged over about 0.1 eV. Its bands overlap so little that this average may be what gives it most of them, so they and the Sommerfeld coefficient are only rough.", "Through its 5 S, Ce shares edges with 8 Ce, and corners with 4 Ce (Ce–S–Ce 158°). That count leaves out Sb.", "The relaxed crystal is itself among the listed phases, one built by analogy with a form of USbS.", "The magnetic order is undecided, since the states that were compared may fill their orbitals differently.", "It has no gap, as the valence and conduction bands overlap, by at least 0.14 eV.", "With spin–orbit coupling it has no gap, as the valence and conduction bands overlap by at least 0.07 eV. Without it there is none, as they overlap by at least 0.14 eV. The two overlaps come from different k-points, so a change in them needn't all be the coupling's.", "Its bands, in r²SCAN+rVV10, touch or overlap only slightly, and that functional can close a real gap."], "on_the_method": {"known_error": "On compounds with a large volume per atom in our tests, it missed measured formation enthalpies by 0.06 eV per atom and volumes by 1.7% on average. Its competing phases and elements may have used any of our builds. Put on one zero, their energies agreed within 0.13 meV per atom in nine of ten, but about one magnetic run in fifty ended in another state."}}, "run_times": {"relaxation_and_ground_state": ["The learned potential PET-MAD, first guess at the structure, which DFT may not use (6 atoms): 9 s on 4 vCPUs (AMD EPYC).", "r²SCAN+rVV10 single point, 7 runs (spin-polarised): from 19 s (6 atoms, 216 k-points, light settings) to 2.3 min (12 atoms, 100 k-points, light settings) on 4 vCPUs, summing to 6.2 min.", "r²SCAN+rVV10 single point, 2 runs (12 atoms, spin-polarised): 35 s (108 k-points, light settings) and 68 s (294 k-points) on 16 vCPUs.", "r²SCAN+rVV10 single point (12 atoms, 108 k-points, spin-polarised, light settings): 9 s on one H100 GPU.", "r²SCAN+rVV10 relaxation (6 atoms, 294 k-points, spin-polarised, 6 steps): 1.8 min on 4 vCPUs (Intel Xeon Platinum 8488C).", "r²SCAN+rVV10 relaxation, 2 runs (spin-polarised): 58 s (6 atoms, 576 k-points, 4 steps) and 59 s (12 atoms, 150 k-points, 7 steps) on 16 vCPUs.", "r²SCAN+rVV10 single point (6 atoms, 216 k-points, light settings): 11 s on 4 vCPUs (Intel Xeon Platinum 8375C).", "r²SCAN+rVV10 single point with band energies (12 atoms, 294 k-points, bands at 145 k-points, spin-polarised): 38 s on 16 vCPUs (AMD EPYC).", "r²SCAN+rVV10 single point with band energies, 2 runs (12 atoms, 294 k-points, spin-polarised): 2.4 min (bands at 85 k-points) and 2.9 min (bands at 78 k-points) on 4 vCPUs (Intel Xeon).", "r²SCAN+rVV10 single point with density of states (12 atoms, 64 k-points, 512-point k-mesh for the density of states, spin-polarised): 82 s on 16 vCPUs (Intel Xeon).", "r²SCAN+rVV10+SOC single point with density of states (12 atoms, 64 k-points, 512-point k-mesh for the density of states): 25 s on one H100 GPU.", "r²SCAN+rVV10+SOC single point with band energies (12 atoms, 64 k-points, bands at 16 k-points): 2.4 min on 16 vCPUs (AMD EPYC).", "Together these used 3.1 vCPU-hours and 34 s of an H100."]}}